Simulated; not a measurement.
{"formula": "RbKMoSe4", "space_group": "P2_1/m", "property": "spin–orbit splittings at the band edges", "method": {"name": "r²SCAN with spin–orbit coupling", "program": "dft", "known_error": "In our tests on 11 semiconductors with no atom heavier than tellurium, r²SCAN's split-off energies were typically 5% under the measured ones (in Carrier and Wei, arXiv:cond-mat/0403409), while its gaps are usually too narrow, and its spin splittings have had only one test against measurement (Sakano et al., arXiv:1205.3005)."}, "notes": ["The bands, and so the gap, were made self-consistent with spin–orbit coupling, with no atom moved.", "The crystal has an inversion, which with time reversal keeps every level twofold, so no band's spins are split.", "Coordinates of k are in the reciprocal axes of the conventional cell.", "The remaining notes are on the crystal's structure and ground state.", "The gap in r²SCAN+rVV10 is typically 20 to 30% too narrow, by our tests."], "structure": {"cell": {"a": 6.685, "b": 7.115, "c": 9.932, "beta": 110.65}, "sites": [["Rb", "2e", 0.1427, 0.25, 0.3913], ["K", "2e", 0.2973, 0.25, 0.9835], ["Mo", "2e", 0.6657, 0.25, 0.7762], ["Se", "2e", 0.8293, 0.25, 0.0261], ["Se", "2e", 0.9154, 0.25, 0.6634], ["Se", "4f", 0.4474, 0.5097, 0.7054]], "relaxed_in": "r²SCAN+rVV10", "starting_structure": "a calculated one from the Alexandria database"}, "values": {"r²SCAN_gap_without_the_coupling_eV": 1.23, "r²SCAN_gap_with_the_coupling_eV": 1.23, "valence_top_at": "zone-boundary point k = (0.5, 0, 0)", "conduction_bottom_at": "near k = (0.13, 0, −0.17)", "valence_spin_splitting_meV": 0, "valence_spin_splitting_coefficient_α_eV_Å": 0, "conduction_spin_splitting_meV": 0, "conduction_spin_splitting_coefficient_α_eV_Å": 0}, "ground_state": {"method": "r²SCAN+rVV10", "program": "dft", "energy_above_hull_meV_per_atom": 4, "magnetic_order": "none"}, "notes_on_the_results": {"notes": ["Without the coupling, neither edge is a threefold level that lies clear of the other bands, so no split-off energy is given."]}, "run_times": {"this_property": ["r²SCAN single point (14 atoms, 24 k-points): 17 s on 4 vCPUs (Intel Xeon).", "r²SCAN single point (14 atoms, 90 k-points): 14 s on 16 vCPUs (Intel Xeon).", "r²SCAN single point with band energies (14 atoms, 24 k-points, bands at 75 k-points): 22 s on 16 vCPUs (Intel Xeon).", "r²SCAN single point with band energies, 3 runs (14 atoms, 24 k-points): from 22 s (bands at 10 k-points) to 32 s (bands at 22 k-points) on 4 vCPUs (Intel Xeon), summing to 77 s.", "r²SCAN+SOC single point with band energies (14 atoms, 24 k-points, with a search for the band edges over many further k-points): 19 s on 16 vCPUs (Intel Xeon).", "Together these used 21 vCPU-minutes."]}}